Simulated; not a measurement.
{"formula": "MnCuAuZn", "space_group": "F-43m", "property": "plasma frequency and Fermi velocity", "method": {"name": "r²SCAN", "program": "The DFT code and BoltzTraP2 26.3.1", "known_error": "In our tests on 28 metals, its plasma frequencies missed the measured ones by 13% in the median and were mostly too high, most of all in the magnets Fe and FeSn, at 1.7 and 2.6 times the measured."}, "notes": ["BoltzTraP2 interpolated the bands from 120 irreducible k-points. The sums over the Fermi surface are at 300 K, without spin–orbit coupling. The plasma frequency is Drude's, unscreened. All electrons are taken to have one mean free path λ, which isn't calculated. Correlations that make electrons heavier are left out.", "These are the figures of the magnetic order that is given, and can change much with that order.", "The remaining notes are on the crystal's structure and ground state.", "r²SCAN can give a metal moments that are too large, or that the real one lacks, and can choose the wrong order."], "structure": {"cell": {"a": 6.148}, "sites": [["Mn", "4a", 0, 0, 0], ["Cu", "4c", 0.25, 0.25, 0.25], ["Au", "4d", 0.75, 0.75, 0.75], ["Zn", "4b", 0.5, 0.5, 0.5]], "relaxed_in": "r²SCAN", "starting_structure": "a calculated one from the Open Quantum Materials Database"}, "values": {"plasma_frequency_eV": 7.75, "rms_fermi_velocity_1e5_m_per_s": 9.59, "resistivity_times_mean_free_path_1e-16_ohm_m2": 8.42, "spin_polarisation_of_current_percent": 38}, "ground_state": {"method": "r²SCAN", "program": "dft", "energy_above_hull_meV_per_atom": 59, "magnetic_order": "ferromagnetic"}, "notes_on_the_results": {"notes": ["The mean plasma frequency is 6.44 eV for the majority spin and 4.31 eV for the minority spin, which add in squares. In these sums the two spins have 0.14 and 0.23 states per eV and atom, with root-mean-square velocities of 13.1 and 6.74 × 10⁵ m/s. With one relaxation time, the current's spin polarisation is 38%, in favour of the majority spin."]}, "run_times": {"this_property": ["r²SCAN single point with band energies, 3 runs (4 atoms, 15×15×15 k-mesh, spin-polarised): from 21 s (bands at 56 k-points) to 42 s (bands at 320 k-points) on 4 vCPUs (AMD EPYC), summing to 90 s.", "BoltzTraP2, band interpolation and Boltzmann transport, 2 runs (4 atoms, 7 bands): 15 s (56 irreducible k-points) and 18 s (120 irreducible k-points) on 4 vCPUs (AMD EPYC).", "Together these used 8.2 vCPU-minutes."]}}